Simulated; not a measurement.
{"step": "SiH3N(CH3)2* → SiH2N(CH3)2* + H*", "face": "TaSi₂(10-12)", "about": "Part of a network of reactions for the thermal atomic layer deposition of TaSi2 on itself. The slab was cut from the crystal at rev-vdW-DF2's lattice (a = 4.800, c = 6.586 Å), and is 7.6 Å thick, with its lowest 52% of atoms held and Si outermost. In rev-vdW-DF2 it had the lowest surface energy of 24 endings of 6 low-index faces that aren't polar, each in its smallest cell, at chemical potentials midway between those of the film's equilibria with its two neighbouring solids. In rev-vdW-DF2's tests of this slab with Cl, CO and an adatom, a finer k-mesh than the energies' moved an energy of adsorption by up to 0.009 eV (0.6%), a wider cell (where the site was the same) by 0.01 eV (0.7%), and more held layers by 0.06 eV (3.8%), where the percentages are of those energies' mean size.", "method": "Plane-wave PAW DFT in our DFT code. rev-vdW-DF2 made the structures and vibrations, from starts that learned potentials proposed, and r²SCAN+rVV10, optB88-vdW and RPBE are single points on those structures. optB88-vdW is close kin to rev-vdW-DF2, so their agreement shows little, and RPBE has no dispersion, so it binds large fragments too weakly. A star marks what is adsorbed. Each fragment is alone in its cell on a clean face, where a film that grows is crowded and rough. Energies are electronic, with no zero-point energy unless they say so. The slab is Ta27Si60, with its lowest 45 atoms held, in a cell of 1.53 nm² by 25 Å, with a dipole correction. Its k-mesh is 2×2 shifted for structures and 3×3 shifted for energies, which are extrapolated from a Gaussian smearing of 0.2 eV. Each energy had a search for lower electronic states. rev-vdW-DF2's also tested for a magnet, and the other methods have spin only where it found one. Wavenumbers are with the slab held still, so by the reduced mass the stretch of a bond to one of its atoms is too low, by up to about half where that atom is much the lighter. Reactants and products are each at their lowest found, and apart, from runs that aren't among those timed here. For a metal complex that any cycle doses, a whole silane, H2, O2, O3 and N2O, that is only among the forms in which it lands from the gas. Free molecules and solids were relaxed in rev-vdW-DF2 too, in cells and meshes of their own, and each method has one cutoff for them and the slab. Atoms count as bonded within 1.22 times the sum of their covalent radii plus 0.1 Å, and hollows of different stacking aren't told apart.", "search": "The learned potential PET-MAD began 18 scans and 40 guesses with the bonds half made, and refined the lowest, which it also tried at 24 other places. Another learned potential climbed from 32 copies of the lowest tops. DFT tried 3 of the lowest paths, and a lower one may exist. Moves between sites and conformers are taken to be faster than the step. One calculator jumped between all these structures, which is the likely cause of any warning on its trajectory's energy.", "known_errors": ["Against 15 barriers of small molecules on Ru, Rh, Ir and NiAl, derived from measurements (three are those of functionals that match molecular beams, one of them RPBE), the mean absolute error was 0.41 eV (46% of the mean size) in rev-vdW-DF2, 0.50 (55%) in r²SCAN+rVV10, 0.35 (39%) in optB88-vdW and 0.16 (18%) in RPBE. On average rev-vdW-DF2 put the 7 from the gas 0.56 eV (77%) too low, the 5 splittings on the surface 0.29 eV (31%) too low and the 3 recombinations 0.28 eV (22%) too high. In rev-vdW-DF2, 29 differences between them of over 0.2 eV (0.87 on average) were 58% off, and 86% had the right sign. So rev-vdW-DF2 missed our pass mark (0.2 eV and 25%, with differences under 50% off and 85% right in sign). RPBE met it. Trends between faces are barely tested. No measured case had a halogen, a precursor or a large ligand, or was on Mo or a silicide.", "A random 162 steps were searched again on PET-MAD alone, about three times as hard and from another seed. In rev-vdW-DF2 its top was over 0.1 eV lower (about 14% of a typical barrier) in 24, and that much higher in 11. Only 10 of the lower ones were converged saddles that lead to the products, and those were at most 0.5 eV lower.", "As a test of the program alone, VASP made r²SCAN+rVV10 single points on the same structures for 1099 steps of smaller fragments without spin. Its barriers differed from our DFT code's by a mean 0.004 eV (0.6% of their mean size), and by at most 0.03."], "outcome": "The top is a saddle that was converged on DFT's forces, with a negative curvature along its mode. DFT relaxations from its two sides gave the structures before and after it. Those could stop at 0.05 eV/Å, so either may be a shelf and no true minimum.", "top_above_the_reactants_eV": {"rev-vdW-DF2": 0.1, "r²SCAN+rVV10": 0.1, "optB88-vdW": 0.12, "RPBE": 0.13, "range": "0.03 eV, 27% of their mean size (0.02 eV without RPBE)"}, "top_above_the_free_molecule_eV": {"rev-vdW-DF2": -1.55, "r²SCAN+rVV10": -1.73, "optB88-vdW": -1.36, "RPBE": -0.38, "range": "1.35 eV, 108% of their mean size (0.37 eV without RPBE)", "signs": "agree"}, "reaction_energy_eV": {"rev-vdW-DF2": -0.44, "r²SCAN+rVV10": -0.51, "optB88-vdW": -0.52, "RPBE": -0.45, "range": "0.08 eV, 17% of their mean size (0.08 eV without RPBE)", "signs": "agree"}, "rates": {"about": "By transition-state theory, at kT/h over the highest in free energy of the top and the two sides, with no tunnelling, diffusion or count of equivalent paths. Where two fragments meet, a constant is per site, and is to be multiplied by both coverages. The adsorbate's atoms vibrate harmonically on a rigid slab, with imaginary modes and those under 50 cm⁻¹ raised to that, which understates the entropy of what is loosely bound.", "°C": [200, 300, 400], "forward": {"rev-vdW-DF2_zero_point_change_to_the_top_eV": -0.07, "rev-vdW-DF2_prefactor_over_the_top_at_300_°C_per_s": "1.2e+13", "log10_rate_constant_per_s": {"rev-vdW-DF2": [12.6, 12.8, 12.9], "r²SCAN+rVV10": [12.7, 12.8, 12.9], "optB88-vdW": [12.4, 12.6, 12.7], "RPBE": [12.4, 12.5, 12.7], "range": [0.3, 0.3, 0.2], "range_without_RPBE": [0.3, 0.2, 0.2]}}, "backward": {"rev-vdW-DF2_zero_point_change_to_the_top_eV": -0.05, "rev-vdW-DF2_prefactor_over_the_top_at_300_°C_per_s": "5.4e+12", "log10_rate_constant_per_s": {"rev-vdW-DF2": [7.5, 8.4, 9.1], "r²SCAN+rVV10": [6.8, 7.9, 8.6], "optB88-vdW": [6.4, 7.6, 8.4], "RPBE": [7.1, 8.1, 8.9], "range": [1.1, 0.8, 0.7], "range_without_RPBE": [1.1, 0.8, 0.7]}}, "from_the_gas": {"about": "Of an ideal gas that is trapped at every collision, and then either leaves or takes this step, on 15 sites a nm².", "collisions_per_site_and_s_at_10_Pa": [9300.0, 8500.0, 7800.0], "log10_chance_per_collision": {"rev-vdW-DF2": [0.0, 0.0, 0.0], "r²SCAN+rVV10": [0.0, 0.0, 0.0], "optB88-vdW": [0.0, 0.0, 0.0], "RPBE": [-1.8, -2.4, -2.9], "range": [1.8, 2.4, 2.9], "range_without_RPBE": [0.0, 0.0, 0.0]}}}, "in_rev-vdW-DF2": {"apart": {"SiH3N(CH3)2*": "N to 1 Si; Si to 1 Si and 2 Ta; H to 1 Ta (×2)", "SiH2N(CH3)2*": "N to 1 Si; Si to 1 Si and 1 Ta", "H*": "H to 1 Si and 1 Ta"}, "along_the_path": {"before": {"eV_against_the_top_on_the_structures_mesh": -0.09, "parting_Si10–H13_Å": 1.71, "bonded": "N to 1 Si; Si to 1 Si and 2 Ta; H to 1 Ta (×2)"}, "top": {"eV_against_the_top_on_the_structures_mesh": 0.0, "parting_Si10–H13_Å": 2.15, "bonded": "N to 1 Si; Si to 1 Si and 2 Ta; H to 1 Ta (×2)"}, "after": {"eV_against_the_top_on_the_structures_mesh": -0.13, "parting_Si10–H13_Å": 2.75, "bonded": "N to 1 Si; Si to 1 Si and 2 Ta; H to 1 Ta; H to 1 Si and 1 Ta"}}, "at_the_top": {"bonds_to_the_slab_Å": {"N5–Si(s)": [1.97], "Si10–Si(s)": [2.56], "Si10–Ta(s)": [2.58, 2.72], "H11–Ta(s)": [1.91], "H13–Ta(s)": [1.86]}, "own_bonds_Å": {"C1–N5": 1.48, "N5–C6": 1.49, "N5–Si10": 1.9, "Si10–H11": 1.64, "Si10–H12": 1.5}, "bader_charge_e": -0.84, "bader_charges_e": {"C1": 0.29, "N5": -1.49, "C6": 0.28, "Si10": 1.55}, "work_function_eV": {"clean": 4.94, "with_it": 4.13}, "d_band_centre_of_the_bonded_atoms_when_clean_eV": 0.62, "largest_move_of_a_slab_atom_Å": 0.16, "wavenumbers_cm-1": "545i 99 113 131 187 200 207 228 309 328 362 430 508 529 576 676 731 889 1007 1071 1101 1143 1204 1356 1381 1408 1424 1427 1444 1449 1471 1549 2092 2927 2930 2995 2996 3028 3031", "structure_Å": "C1 0.00 0.00 2.59; H2 1.00 0.46 2.64; H3 -0.66 0.68 2.03; H4 -0.40 -0.14 3.60; N5 0.09 -1.31 1.91; C6 0.95 -2.20 2.74; H7 0.46 -2.38 3.71; H8 1.92 -1.72 2.90; H9 1.11 -3.16 2.23; Si10 -1.50 -2.05 1.18; H11 -0.70 -3.49 1.18; H12 -2.36 -2.30 2.38; H13 -1.94 -0.04 0.55; Si(s) 0.66 -1.30 0.02; Ta(s) -1.81 -0.88 -1.10; Ta(s) -0.46 -3.73 -0.70"}}, "run_times": ["a search for a fragment's poses with the learned potential PET-MAD (100 atoms): 940 s on 16 vCPUs (AMD EPYC).", "a search for a step's saddles with the learned potential PET-MAD (100 atoms): 692 s on 16 vCPUs (Intel Xeon).", "rev-vdW-DF2 search for a saddle and its ends in our DFT code, with the learned potential PET-MAD choosing the steps (100 atoms): 794 s on 16 vCPUs (AMD EPYC).", "rev-vdW-DF2 relaxation of a slab in our DFT code (87 atoms): 36 s on 16 vCPUs (AMD EPYC).", "rev-vdW-DF2 single point on a slab in our DFT code, with a search for lower electronic states, 3 runs (87 to 100 atoms): 24 to 485 s each on 16 vCPUs (AMD EPYC).", "r²SCAN+rVV10 single point on a slab in our DFT code, with a search for lower electronic states, 2 runs (87 to 100 atoms): 135 to 669 s each on 16 vCPUs (AMD EPYC, Intel Xeon).", "optB88-vdW single point on a slab in our DFT code, with a search for lower electronic states, 2 runs (87 to 100 atoms): 43 to 80 s each on 16 vCPUs (AMD EPYC).", "RPBE single point on a slab in our DFT code, with a search for lower electronic states, 2 runs (87 to 100 atoms): 48 to 55 s each on 16 vCPUs (AMD EPYC).", "searches for saddles and their ends with a learned potential, and not DFT (100 atoms): 18 s on one shared H100.", "rev-vdW-DF2 force constants of an adsorbate by finite differences in our DFT code, 3 runs (100 atoms): 500 to 2,019 s each on 16 vCPUs (AMD EPYC, Intel Xeon)."]}